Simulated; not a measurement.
{"formula": "K2SrNpSe4", "space_group": "P2/m", "property": "magnetic ground state among collinear orders", "method": {"name": "r²SCAN+rVV10", "program": "dft", "known_error": "On compounds of Ce, Yb and the actinides in our tests, it told rightly whether a magnet has a net moment or is an antiferromagnet in 29 of 41, and gave moments to 30 of 43 that have no magnetic order."}, "notes": ["The moments are spins alone, and a site's is that within a sphere whose radius is about 0.4 of its atom's shortest bond.", "A label such as Se1 counts that element's sites, in the structure's order.", "The values with spin–orbit coupling rest on a further run, with no atom moved and the spins started along c. All the others leave it out. A small change in an actinide's spin doesn't show that the coupling matters little.", "A partly filled 5f shell has several states in r²SCAN, and a calculation can end in one that is up to 0.1 eV per atom above the lowest, with another gap and another ranking of the magnetic orders.", "The moments on neptunium are the spins alone, without the orbital moment, which opposes the spin and is usually as large or larger. The real moments on neptunium, and their order, may be quite different, or they may vanish.", "The fillings of the 5f orbitals in these states weren't compared, so some of the difference between them may not be a coupling of the spins.", "r²SCAN puts the filled 5f levels of neptunium too high and the empty ones too low, so the real gap may be much wider than r²SCAN's.", "With spin–orbit coupling a gap in r²SCAN+rVV10 is usually too narrow, so it needn't be nearer the real one than the gap without."], "caution": "Some of these results are doubtful; see the notes after them.", "values": {"magnetic_order": "antiferromagnetic", "kind_of_order_is_decided_in_this_method": true, "net_moment_μB_per_formula_unit": 0.0, "site_moments_μB": {"Np": [3.07, -3.07], "Se1": [0.05, -0.05]}, "with_spin_orbit": {"sizes_of_spin_moments_μB": {"Np": 2.9}}, "without_it_on_the_same_k_points": {"sizes_of_spin_moments_μB": {"Np": 3.07}}, "list_of_orders": [{"order": "the ground state's order (spins opposed in all of the Np–Np pairs at 4.32 Å, none at 7.59 Å and none at 7.87 Å)", "energy_meV_per_magnetic_atom": -125}, {"order": "spins opposed in all of the Np–Np pairs at 4.32 Å, none at 7.59 Å and all at 7.87 Å", "energy_meV_per_magnetic_atom": -125}, {"order": "spins opposed in all of the Np–Np pairs at 4.32 Å, all at 7.59 Å and all at 7.87 Å", "energy_meV_per_magnetic_atom": -125}, {"order": "spins opposed in none of the Np–Np pairs at 4.32 Å, none at 7.59 Å and all at 7.87 Å", "energy_meV_per_magnetic_atom": -0.4}, {"order": "parallel spins", "energy_meV_per_magnetic_atom": 0}]}, "structure": {"cell": {"a": 7.542, "b": 4.331, "c": 7.915, "beta": 108.1}, "sites": [["K", "1a", 0, 0, 0], ["K", "1e", 0.5, 0.5, 0], ["Sr", "1f", 0, 0.5, 0.5], ["Np", "1g", 0.5, 0, 0.5], ["Se", "2m", 0.2643, 0, 0.7128], ["Se", "2n", 0.282, 0.5, 0.2909]], "relaxed_in": "r²SCAN+rVV10", "starting_structure": "a calculated one from the Alexandria database"}, "ground_state": {"method": "r²SCAN+rVV10", "program": "dft", "energy_above_hull_meV_per_atom": 9}, "notes_on_the_results": {"notes": ["By their coarse meshes of k-points, the list's energies can be several meV off.", "Spins are opposed in all of the Np–Np pairs at 4.33 Å. The spins form alternating (010) layers, 4.3 Å apart.", "This is the lowest state found from eight collinear starts. The list's distances and energies, per Np, are from rougher runs with fewer k-points, on the structure relaxed from parallel spins. With the two compared states relaxed and with the full k-points, this state lies 129 meV per Np below parallel spins. The list leaves out further states, from +0.5 up."]}}